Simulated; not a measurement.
{"series": "A molecule breaks one of a surface atom's bonds (the etchant: HF; the proton's relay: HF; the surface: β-Si₃N₄(0001) with 6.0 NH₂ and 6.0 NH per nm²; the site: 1; the atom's end groups: (NH₂); the atom's bonds to the solid: 3; the kind of bond: one to the solid)", "what_changes": "the bond", "about": "These values are gathered from the members' own records, and the series may have further members that aren't given here. A pair of members is compared in the methods that have both. The methods disagree on it if two put it in opposite orders, each by more than any stated margin, and it's otherwise too close to tell if one is within that margin. Signs are counted likewise. A percentage is null where the mean size is within the margin. Agreement between methods doesn't show that they're right.", "quantities": [{"quantity": "the adsorption energy, in eV", "methods_and_checks": ["Plane-wave PAW DFT on slabs in the DFT code, with no zero-point terms. A learned potential proposed the structures, r²SCAN+rVV10 converged them, and any other method is a single point on those. Where 17 saddles from the same search were set against experiments, mostly for small molecules on silicon and metals, r²SCAN+rVV10's energy from the gas was off by 0.38 eV on average (70% of their mean size), and too low in 16. Against seven measured activation energies of eliminations from silanes, halodisilanes and germanes in the gas, r²SCAN+rVV10 with zero-point terms was off by 0.18 eV on average (8%), and missed our mark on the changes between like reactions (0.28 eV off, or about 100% of their mean size). On those molecules ωB97M-V (7%) and CCSD(T) (5%) met our marks. The highest step of one atom's removal didn't predict the measured activation energies of eight whole etches of Si and SiO₂, and missed our mark. Three of those, all by halogens or their atoms, had a stage for which no path to a stable product was found, and the other five were off by 0.8 eV on average (about 80%). RPBE has no dispersion term, so can put a state that dispersion binds, as it does a large adsorbed molecule, far too high. The methods' agreement is therefore also counted without it. A value “on a cluster” is a hybrid's on the slab, corrected to the named method on a cluster that is cut from it, and so isn't independent of that hybrid's."], "members": [{"member": "to *N (a back bond)", "note": "Its own record lists a doubt. Its path starts with one bond already parted, for which no saddle was located. In its adsorbed complex a proton is shared or has passed to a base.", "r²SCAN+rVV10": -1.64, "CCSD(T) on a cluster": -1.3, "HSE06-D3(BJ)": -1.44, "rev-vdW-DF2": -1.5, "ωB97M-V": -1.4}, {"member": "to *NH (a back bond)", "note": "Its own record lists a doubt. The bond may stay as a dative one, so this is an addition across it. In its adsorbed complex a proton is shared or has passed to a base.", "r²SCAN+rVV10": -1.68, "CCSD(T) on a cluster": -1.31, "HSE06-D3(BJ)": -1.53, "rev-vdW-DF2": -1.58, "RPBE": -0.99, "ωB97M-V": -1.42}]}, {"quantity": "the reaction energy, in eV", "methods_and_checks": ["Plane-wave PAW DFT on slabs in the DFT code, with no zero-point terms. A learned potential proposed the structures, r²SCAN+rVV10 converged them, and any other method is a single point on those. Where 17 saddles from the same search were set against experiments, mostly for small molecules on silicon and metals, r²SCAN+rVV10's energy from the gas was off by 0.38 eV on average (70% of their mean size), and too low in 16. Against seven measured activation energies of eliminations from silanes, halodisilanes and germanes in the gas, r²SCAN+rVV10 with zero-point terms was off by 0.18 eV on average (8%), and missed our mark on the changes between like reactions (0.28 eV off, or about 100% of their mean size). On those molecules ωB97M-V (7%) and CCSD(T) (5%) met our marks. The highest step of one atom's removal didn't predict the measured activation energies of eight whole etches of Si and SiO₂, and missed our mark. Three of those, all by halogens or their atoms, had a stage for which no path to a stable product was found, and the other five were off by 0.8 eV on average (about 80%). RPBE has no dispersion term, so can put a state that dispersion binds, as it does a large adsorbed molecule, far too high. The methods' agreement is therefore also counted without it. A value “on a cluster” is a hybrid's on the slab, corrected to the named method on a cluster that is cut from it, and so isn't independent of that hybrid's."], "members": [{"member": "to *N (a back bond)", "note": "Its own record lists a doubt. In its adsorbed complex a proton is shared or has passed to a base. It's to the lowest product found, which is at another bond or site than the path. The path's own is +0.55 eV in r²SCAN+rVV10.", "r²SCAN+rVV10": -0.41, "CCSD(T) on a cluster": -0.22, "HSE06-D3(BJ)": -0.21, "rev-vdW-DF2": -0.27, "RPBE": 0.05, "ωB97M-V": -0.28}, {"member": "to *NH (a back bond)", "note": "Its own record lists a doubt. The bond may stay as a dative one, so this is an addition across it. In its adsorbed complex a proton is shared or has passed to a base. It's to the lowest product found. The path's own product lies 0.59 eV lower in r²SCAN+rVV10, but is clearly another equation's.", "r²SCAN+rVV10": 0.2, "CCSD(T) on a cluster": 0.38, "HSE06-D3(BJ)": 0.38, "rev-vdW-DF2": 0.3, "RPBE": 0.87, "ωB97M-V": 0.33}], "agreement": {"margin": 0.03, "all methods but CCSD(T) on a cluster and RPBE": {"on_each_member's_sign": {"agree": 2, "disagree": 0}, "on_each_pair's_order": {"agree": 1, "disagree": 0}}, "all methods": {"on_each_member's_sign": {"agree": 1, "disagree": 1}, "on_each_pair's_order": {"agree": 1, "disagree": 0}}, "HSE06-D3(BJ) against r²SCAN+rVV10": {"on_each_member's_sign": {"agree": 2, "disagree": 0}, "on_each_pair's_order": {"agree": 1, "disagree": 0}, "mean_difference": 0.19, "mean_absolute_difference_as_percent_of_the_mean_size": 62.3, "mean_absolute_difference_in_changes_between_members_as_percent_of_their_mean_size": 3.3}, "rev-vdW-DF2 against r²SCAN+rVV10": {"on_each_member's_sign": {"agree": 2, "disagree": 0}, "on_each_pair's_order": {"agree": 1, "disagree": 0}, "mean_difference": 0.12, "mean_absolute_difference_as_percent_of_the_mean_size": 39.3, "mean_absolute_difference_in_changes_between_members_as_percent_of_their_mean_size": 6.6}, "ωB97M-V against r²SCAN+rVV10": {"on_each_member's_sign": {"agree": 2, "disagree": 0}, "on_each_pair's_order": {"agree": 1, "disagree": 0}, "mean_difference": 0.13, "mean_absolute_difference_as_percent_of_the_mean_size": 42.6, "mean_absolute_difference_in_changes_between_members_as_percent_of_their_mean_size": 0.0}, "CCSD(T) on a cluster against r²SCAN+rVV10": {"on_each_member's_sign": {"agree": 2, "disagree": 0}, "on_each_pair's_order": {"agree": 1, "disagree": 0}, "mean_difference": 0.185, "mean_absolute_difference_as_percent_of_the_mean_size": 60.7, "mean_absolute_difference_in_changes_between_members_as_percent_of_their_mean_size": 1.6}, "RPBE against r²SCAN+rVV10": {"on_each_member's_sign": {"agree": 1, "disagree": 1}, "on_each_pair's_order": {"agree": 1, "disagree": 0}, "mean_difference": 0.565, "mean_absolute_difference_as_percent_of_the_mean_size": 185.2, "mean_absolute_difference_in_changes_between_members_as_percent_of_their_mean_size": 34.4}}}]}